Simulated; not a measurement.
{"material": "Boron phosphide on MoSSe (S–Mo–Se from the bottom), antiparallel", "series": ["One layer on MoSSe (S–Mo–Se from the bottom), antiparallel, on a common lattice: the upper layer changes", "Boron phosphide on one layer, antiparallel, on a common lattice: the lower layer changes"], "method": "Plane-wave PAW DFT in VASP, with static nuclei and a dipole correction, for a free-standing stack. It's relaxed in r²SCAN+rVV10 at 380 eV and 12×12 k-points, and again in each of rev-vdW-DF2, optB86b-vdW and LDA, on that method's own lattice. The layers are strained to one lattice, at which their tensions cancel, so there is no moiré. HSE06-D3(BJ) gives single points on the r²SCAN+rVV10 structures, at 350 eV and 9×9 k-points. Levels are generalised Kohn–Sham ones, on the mesh and the lines of symmetry, or for HSE06 on its mesh and at the main method's edges and valleys. Spin–orbit coupling is left out unless it's named, and starts with spin were tried in r²SCAN+rVV10. Each layer's type of structure is assumed, and it may never have been made in that form. The whole upper layer is shifted along the cell's long diagonal, and at each shift only its mean place in the plane is held. Each stacking keeps its symmetry, which in the hollows is threefold. Barriers and stresses are read from a Fourier series through those energies and slopes. Real bilayers switch by moving their walls, so the barrier gives no coercive field. The FFT grids are set by hand, so that compared runs share them, and VASP warns wherever one is under its accurate size.", "definitions": "In the eclipsed stacking the facing anions lie over each other, and the hollow ones are a third and two thirds of the cell's long diagonal from it. A stacking's letters are its planes' sites from the bottom, with capitals for the anions and a space between layers. Two layers are parallel if the sites run the same way from the first plane of each to its second. The binding energy is against the layers alone on the same lattice, per area of one interface, and a spacing is between the facing planes of atoms. The potential's step is the electrostatic potential in the vacuum above less that below, and so is positive where the dipole points up. An electron's vacuum level is that much higher below than above. The polarisation is the dipole per area, which is ε₀ times the step. The moved electrons are those that cross the middle of a gap as the layers are put together.", "known_errors": ["Against measurements, r²SCAN+rVV10's mean absolute error, as a share of their mean, is 16% for the steps of BN's and four dichalcogenides' parallel stacks of 2 to 6 layers (chiefly Wang et al., arXiv:2108.07659, and Cao et al., arXiv:2407.20303; 14 values, mostly too low; 18% in changes between like cases, with 13 of 16 the right way; mark met); 2.8% for a BN bilayer's steps up to 1.7 GPa (arXiv:2609.30491; 5 values, mostly too high; 13% in changes between like cases, with 10 of 10 the right way; mark met); 6% for the splittings at K between the layers of WSe₂ (2 values; 36% in changes between like cases, with 1 of 1 the right way; mark met); 7% for bilayers' shear modes (10 values, mostly too low; 29% in changes between like cases, with 4 of 4 the right way; mark met); 6% for their breathing modes (7 values, mostly too low; 48% in changes between like cases, with 5 of 5 the right way; mark met); 51% for a shear wall's width in WS₂ (Weston et al., arXiv:1911.12664, who don't define it; 1 value, too high; mark missed); 0.3% for hexagonal layers' lattice constants, against their bulk crystals' (11 values, mostly too high; 2.2% in changes between like cases, with 53 of 53 the right way; mark met); 1.6% for the distances between layers' middles, against their bulk crystals' (13 values, mostly too high; 3.4% in changes between like cases, with 67 of 67 the right way; mark met). The marks are our own, and were set beforehand.", "Barriers and binding energies weren't checked against measurements. In an early sample of these bilayers, the bridge's energy differs from the RPA's by 6% (40 cases, and 30% at worst) in r²SCAN+rVV10, and by 77% (40 cases, mostly above, and 124% at worst) in HSE06-D3(BJ). Neither the RPA nor HSE06-D3(BJ) has its own spacings, on which that energy depends steeply.", "The LDA has no long-range dispersion. Its binding energies in an early sample of bilayers differ from r²SCAN+rVV10's by 34% (144 cases, mostly below, and 50% at worst).", "In an early sample, Quantum ESPRESSO differs from VASP by 7% (47 cases, mostly below, and at worst −9.9 against +1.9 mV) in the step, and 11% (56 cases, mostly below, and 18% at worst) in the bridge's energy. Each such percentage is the sum of the differences' sizes over the sum of the values'. A later case can differ by more than the sample's worst.", "A Janus layer's own step differs between the codes through Quantum ESPRESSO's potentials, which were made for PBE. In one MoSSe layer its step is 11% under VASP's with PseudoDojo's and 5% over with SG15's, while harder potentials move VASP's by under 2%.", "Band edges and gaps weren't checked against measurements. These methods' gaps, HSE06's included, are usually under a free layer's quasiparticle gap."], "layers_from_the_bottom": [{"layer": "MoSSe (S–Mo–Se from the bottom)", "structure": "trigonal prismatic (H)", "r²SCAN+rVV10": {"own_lattice_constant_A": 3.236, "strain_percent": -0.62, "size_of_its_own_step_V": 0.747}}, {"layer": "boron phosphide", "structure": "a flat honeycomb", "r²SCAN+rVV10": {"own_lattice_constant_A": 3.199, "strain_percent": 0.53, "size_of_its_own_step_V": 0.0}}], "symmetry": "The two hollow stackings aren't related by symmetry, so they can differ in energy, and their dipoles needn't be opposite.", "lattice_constant_A": {"r²SCAN+rVV10": 3.216, "rev-vdW-DF2": 3.218, "optB86b-vdW": 3.218, "LDA": 3.181}, "binding_energy_in_the_lower_hollow_meV_per_A2": {"r²SCAN+rVV10": 19.79, "LDA": 13.48}, "stackings": {"first hollow": {"sites": "AbA Ba", "spacing_A": {"r²SCAN+rVV10": 3.629, "rev-vdW-DF2": 3.525, "optB86b-vdW": 3.526, "LDA": 3.452}, "potential's_step_mV": {"r²SCAN+rVV10": 827.6, "rev-vdW-DF2": 860.9, "optB86b-vdW": 854.3, "LDA": 830.1, "HSE06-D3(BJ)": 859.6}, "upward_force_left_on_the_upper_layer_eV_per_A_per_cell": {"HSE06-D3(BJ)": -0.092}, "electrons_moved_up_1e12_per_cm2": {"r²SCAN+rVV10": [-4.04]}, "shear_mode_of_rigid_layers_per_cm": {"r²SCAN+rVV10": 12.1, "rev-vdW-DF2": 13.0, "optB86b-vdW": 13.0, "LDA": 13.4}, "breathing_mode_of_rigid_layers_per_cm": {"r²SCAN+rVV10": 51.1, "rev-vdW-DF2": 53.5, "optB86b-vdW": 53.3, "LDA": 51.0}, "gap_eV": {"r²SCAN+rVV10": 1.14, "rev-vdW-DF2": 0.956, "rev-vdW-DF2 with spin–orbit coupling": 0.897, "optB86b-vdW": 0.962, "LDA": 0.84, "HSE06": 1.385}, "valence_and_conduction_edges_against_the_vacuum_above_eV": {"r²SCAN+rVV10": [-5.366, -4.226], "rev-vdW-DF2": [-5.35, -4.394], "rev-vdW-DF2 with spin–orbit coupling": [-5.292, -4.395], "optB86b-vdW": [-5.325, -4.363], "LDA": [-5.351, -4.511], "HSE06": [-5.496, -4.111]}, "their_places": {"r²SCAN+rVV10": ["K, with 1% and 99% on the layers from the bottom", "K, with 7% and 93% on the layers from the bottom"], "rev-vdW-DF2 with spin–orbit coupling": ["K, with 100% and 0% on the layers from the bottom", "K, with 9% and 91% on the layers from the bottom"], "HSE06": ["K, with 1% and 99% on the layers from the bottom", "K, with 6% and 94% on the layers from the bottom"]}}, "second hollow": {"sites": "AbA Cb", "energy_over_the_first_hollow_meV_per_cell": {"r²SCAN+rVV10": -21.36, "optB86b-vdW": -24.05, "LDA": -26.76, "HSE06-D3(BJ)": -31.82}, "spacing_A": {"r²SCAN+rVV10": 3.477, "rev-vdW-DF2": 3.371, "optB86b-vdW": 3.373, "LDA": 3.267}, "potential's_step_mV": {"r²SCAN+rVV10": 914.4, "rev-vdW-DF2": 946.2, "optB86b-vdW": 940.6, "LDA": 909.6, "HSE06-D3(BJ)": 955.7}, "upward_force_left_on_the_upper_layer_eV_per_A_per_cell": {"HSE06-D3(BJ)": -0.098}, "electrons_moved_up_1e12_per_cm2": {"r²SCAN+rVV10": [-7.02]}, "shear_mode_of_rigid_layers_per_cm": {"r²SCAN+rVV10": 26.4, "rev-vdW-DF2": 28.3, "optB86b-vdW": 28.3, "LDA": 30.5}, "breathing_mode_of_rigid_layers_per_cm": {"r²SCAN+rVV10": 54.6, "rev-vdW-DF2": 57.1, "optB86b-vdW": 57.0, "LDA": 57.8}, "gap_eV": {"r²SCAN+rVV10": 0.922, "rev-vdW-DF2": 0.7, "rev-vdW-DF2 with spin–orbit coupling": 0.636, "optB86b-vdW": 0.7, "LDA": 0.578, "HSE06": 1.163}, "valence_and_conduction_edges_against_the_vacuum_above_eV": {"r²SCAN+rVV10": [-5.199, -4.277], "rev-vdW-DF2": [-5.141, -4.441], "rev-vdW-DF2 with spin–orbit coupling": [-5.077, -4.441], "optB86b-vdW": [-5.107, -4.407], "LDA": [-5.149, -4.572], "HSE06": [-5.318, -4.155]}, "their_places": {"r²SCAN+rVV10": ["K, with 70% and 30% on the layers from the bottom", "K, with 4% and 96% on the layers from the bottom"], "rev-vdW-DF2 with spin–orbit coupling": ["K, with 80% and 20% on the layers from the bottom", "K, with 4% and 96% on the layers from the bottom"], "HSE06": ["K, with 67% and 33% on the layers from the bottom", "K, with 4% and 96% on the layers from the bottom"]}}, "bridge": {"sites": "midway between the hollows", "energy_over_the_first_hollow_meV_per_cell": {"r²SCAN+rVV10": -3.6, "LDA": -4.07, "HSE06-D3(BJ)": -4.52}, "spacing_A": {"r²SCAN+rVV10": 3.604, "LDA": 3.428}, "potential's_step_mV": {"r²SCAN+rVV10": 863.5, "LDA": 865.6, "HSE06-D3(BJ)": 897.9}, "upward_force_left_on_the_upper_layer_eV_per_A_per_cell": {"HSE06-D3(BJ)": -0.09}}, "eclipsed": {"sites": "AbA Ac", "energy_over_the_first_hollow_meV_per_cell": {"r²SCAN+rVV10": 27.44, "optB86b-vdW": 28.23, "LDA": 26.59, "HSE06-D3(BJ)": 42.94}, "spacing_A": {"r²SCAN+rVV10": 3.864, "rev-vdW-DF2": 3.763, "optB86b-vdW": 3.764, "LDA": 3.722}, "potential's_step_mV": {"r²SCAN+rVV10": 834.5, "rev-vdW-DF2": 874.0, "optB86b-vdW": 868.2, "LDA": 826.9, "HSE06-D3(BJ)": 861.8}, "upward_force_left_on_the_upper_layer_eV_per_A_per_cell": {"HSE06-D3(BJ)": -0.078}}}, "sliding_between_the_hollows": {"change_in_the_step_from_the_first_to_the_second_mV": {"r²SCAN+rVV10": 86.8, "rev-vdW-DF2": 85.3, "optB86b-vdW": 86.3, "LDA": 79.5, "HSE06-D3(BJ)": 96.2}, "half_the_change_in_polarisation_pC_per_m": {"r²SCAN+rVV10": 0.384, "rev-vdW-DF2": 0.378, "optB86b-vdW": 0.382, "LDA": 0.352, "HSE06-D3(BJ)": 0.426}, "methods_agree_on_that_change's_sign": "yes", "methods_agree_on_the_lower_hollow": "yes", "barrier_from_the_lower_hollow_meV_per_cell": {"r²SCAN+rVV10": 21.85, "LDA": 27.4}, "barrier_from_the_lower_hollow_meV_per_A2": {"r²SCAN+rVV10": 2.441, "LDA": 3.125}, "barrier_from_the_higher_hollow_meV_per_cell": {"r²SCAN+rVV10": 0.5, "LDA": 0.63}, "largest_shear_stress_out_of_the_lower_hollow_MPa": {"r²SCAN+rVV10": 453.0, "optB86b-vdW": 519.0, "LDA": 603.0}}, "r²SCAN+rVV10_along_the_long_diagonal": {"shift_from_the_eclipsed_stacking_A": [0.0, 0.928, 1.856, 2.321, 2.785, 3.249, 3.713, 4.641], "energy_meV_per_cell": [27.44, 12.87, 0.0, 0.44, -3.6, -14.1, -21.36, 7.72], "spacing_A": [3.864, 3.735, 3.629, 3.634, 3.604, 3.532, 3.477, 3.693], "potential's_step_mV": [834.5, 841.5, 827.6, 837.5, 863.5, 895.7, 914.4, 860.8]}, "r²SCAN+rVV10_structure_in_the_second_hollow": {"cell_A": [[2.7847, -1.6078, 0.0], [2.7847, 1.6078, 0.0], [0.0, 0.0, 21.0]], "fractional_positions": {"S": "0.0000 0.0000 0.3411", "Mo": "0.3333 0.3333 0.4141", "Se": "0.0000 0.0000 0.4951", "P": "0.6667 0.6667 0.6605", "B": "0.3333 0.3333 0.6609"}}, "run_times": ["r²SCAN+rVV10 relaxation in VASP, 15 runs (2 to 5 atoms): 20 to 341 s each on 8 vCPUs (AMD EPYC, Intel Xeon).", "r²SCAN+rVV10 relaxation in VASP, 6 runs (5 atoms): 234 to 415 s each on 16 vCPUs (AMD EPYC, Intel Xeon).", "r²SCAN+rVV10 single point and bands in VASP, 2 runs (5 atoms): 98 to 101 s each on 16 vCPUs (AMD EPYC).", "r²SCAN+rVV10 single points in VASP, 2 runs (5 atoms): 304 to 516 s each on 8 vCPUs (AMD EPYC).", "rev-vdW-DF2 relaxation in VASP, 18 runs (2 to 5 atoms): 13 to 386 s each on 8 vCPUs (AMD EPYC, Intel Xeon).", "rev-vdW-DF2 single point and bands in VASP, 2 runs (5 atoms): 56 to 70 s each on 8 vCPUs (AMD EPYC, Intel Xeon).", "rev-vdW-DF2 single point and bands with spin–orbit coupling in VASP, 2 runs (5 atoms): 277 to 306 s each on 16 vCPUs (AMD EPYC).", "rev-vdW-DF2 single points in VASP, 2 runs (5 atoms): 137 to 155 s each on 8 vCPUs (AMD EPYC).", "optB86b-vdW relaxation in VASP, 18 runs (2 to 5 atoms): 12 to 291 s each on 8 vCPUs (AMD EPYC, Intel Xeon).", "optB86b-vdW single point and bands in VASP, 2 runs (5 atoms): 55 to 61 s each on 8 vCPUs (AMD EPYC, Intel Xeon).", "optB86b-vdW single points in VASP, 2 runs (5 atoms): 166 to 250 s each on 8 vCPUs (AMD EPYC).", "LDA relaxation in VASP, 18 runs (2 to 5 atoms): 7 to 196 s each on 8 vCPUs (AMD EPYC, Intel Xeon).", "LDA single point and bands in VASP, 2 runs (5 atoms): 60 to 88 s each on 8 vCPUs (AMD EPYC, Intel Xeon).", "LDA single points in VASP, 2 runs (5 atoms): 87 to 156 s each on 8 vCPUs (AMD EPYC, Intel Xeon).", "HSE06-D3(BJ) single point in VASP, 4 runs (5 atoms): 378 to 1,041 s each on 32 vCPUs (AMD EPYC, Intel Xeon).", "r²SCAN+rVV10 single points with spin in VASP, 2 runs (5 atoms): 180 to 211 s each on 8 vCPUs (AMD EPYC).", "r²SCAN+rVV10 single points of the layers, together and alone, in VASP, 2 runs (5 atoms): 153 to 154 s each on 8 vCPUs (AMD EPYC)."]}